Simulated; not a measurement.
{"series": "Crystals of M(cod)(C5H6B) (cod is C1CC=CCCC=C1; C5H6B is B1C=CC=C[CH-]1)", "what_changes": "the metal M, or the crystal's form", "about": "These values are gathered from the members' own records, and the series may have further members that aren't given here. A pair of members is compared in the methods that have both. The methods disagree on it if two put it in opposite orders, each by more than any stated margin, and it's otherwise too close to tell if one is within that margin. Signs are counted likewise. A percentage is null where the mean size is within the margin. Agreement between methods doesn't show that they're right.", "quantities": [{"quantity": "the static energy of sublimation, in kJ/mol", "methods_and_checks": ["Plane-wave PAW DFT in VASP 6.6.1, at 520 eV, without spin–orbit coupling. rev-vdW-DF2 relaxed the crystal, with its cell and in its starting symmetry unless a mode at Γ proved clearly unstable, and the free molecule. r²SCAN-D4, r²SCAN+rVV10 and, in all but the dearest crystals, PBE0-D4 are single points on those structures. The compound is taken to stay this crystal and to evaporate whole: melting, other crystal forms, the loss of a ligand and decomposition weren't calculated, so a value doesn't show that it can be sublimed. In a check against measurements, rev-vdW-DF2 met our marks for enthalpies and temperatures, but missed our mark for changes between like compounds. They're mostly halides, carbonyls, cyclopentadienyls and β-diketonates, with no amide or alkoxide. Some vibrations, single points and gases' shapes were redone after its first scores. On 69 measured crystals the enthalpy's mean error was 13% in rev-vdW-DF2, 13% in r²SCAN-D4, 19% in r²SCAN+rVV10 and 11% in PBE0-D4, with biases of +8%, +3%, +17% and +3%. Part of that is the measurements', as two of one compound differ by 13% on average, in the 39 that have several. In rev-vdW-DF2 the change between 92 like pairs was off by 14 kJ/mol (81% of its mean size), with the right sign in 40 of the 53 changes of 10 kJ/mol or more. On 29, the kelvins at which a measured pressure is reached were off by 8%, 12%, 8% and 12%, in that order of methods, and the pressures by a mean 1.0, 1.6, 1.0 and 1.7 powers of ten. For the 16 metal-organics, hypothetical packings included, log10 of the calculated pressure over the measured one averaged +1.2, +1.9, +0.1 and +2.4, and 9 M(acac)3's entropies of sublimation were 12 to 20% too high, which r²SCAN+rVV10's high enthalpies offset. Hypothetical packings were off by 24% in 25 enthalpies and 15% in 6 temperatures, in rev-vdW-DF2. The worst temperature, ZrBr4's, was off by -44%."], "members": [{"member": "Rh(cod)(C5H6B) in P2_1/c, COD 4063579", "note": "In the relaxed crystal Rh–B is over 4% from the measured length, so the spin, the functional or the measured structure may be wrong.", "rev-vdW-DF2": 103.1, "r²SCAN-D4": 93.3, "r²SCAN+rVV10": 105.3, "PBE0-D4": 92.7}, {"member": "Ir(cod)(C5H6B) in P2_1/c, hypothetical, packed as its analogue in COD 4063579", "rev-vdW-DF2": 100.0, "r²SCAN-D4": 88.9, "r²SCAN+rVV10": 101.0, "PBE0-D4": 90.3}], "agreement": {"margin": 2.0, "all methods": {"on_each_member's_sign": {"agree": 2, "disagree": 0}, "on_each_pair's_order": {"agree": 1, "disagree": 0}}, "r²SCAN-D4 against rev-vdW-DF2": {"on_each_member's_sign": {"agree": 2, "disagree": 0}, "on_each_pair's_order": {"agree": 1, "disagree": 0}, "mean_difference": -10.4, "mean_absolute_difference_as_percent_of_the_mean_size": 10.3, "mean_absolute_difference_in_changes_between_members_as_percent_of_their_mean_size": 41.9}, "r²SCAN+rVV10 against rev-vdW-DF2": {"on_each_member's_sign": {"agree": 2, "disagree": 0}, "on_each_pair's_order": {"agree": 1, "disagree": 0}, "mean_difference": 1.6, "mean_absolute_difference_as_percent_of_the_mean_size": 1.6, "mean_absolute_difference_in_changes_between_members_as_percent_of_their_mean_size": 38.7}, "PBE0-D4 against rev-vdW-DF2": {"on_each_member's_sign": {"agree": 2, "disagree": 0}, "on_each_pair's_order": {"agree": 1, "disagree": 0}, "mean_difference": -10.0, "mean_absolute_difference_as_percent_of_the_mean_size": 9.9, "mean_absolute_difference_in_changes_between_members_as_percent_of_their_mean_size": 22.6}}}]}